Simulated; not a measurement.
{"formula": "Au3TaSe4", "space_group": "P-43m", "property": "band gap under pressure", "method": {"name": "r²SCAN+rVV10, from cells of slightly less and more volume with the shape and atoms relaxed, at 0 K", "program": "dft", "known_error": "In our tests of r²SCAN on nine mostly stiff crystals without moments, the gap's dE/d ln V was on average 1.0 eV from the measured one and its dE/dP 7 meV per GPa, though a soft crystal's error per GPa can be many times that."}, "notes": ["The slopes leave out spin–orbit coupling, which can change them."], "caution": "The crystal's structure or ground state is in some doubt; see the notes after the results.", "values": {"gap_slope_with_pressure_meV_per_GPa": 64.8, "gap_slope_with_log_volume_eV": -2.26, "least_direct_gap_slope_with_log_volume_eV": 1.43, "hydrostatic_bulk_modulus_GPa": 34.9}, "structure": {"cell": {"a": 6.012}, "sites": [["Au", "3c", 0, 0.5, 0.5], ["Ta", "1b", 0.5, 0.5, 0.5], ["Se", "4e", 0.259, 0.259, 0.259]], "relaxed_in": "r²SCAN+rVV10", "starting_structure": "a guess, made by putting other elements into another crystal's structure, and relaxing or resizing it with learned potentials"}, "ground_state": {"method": "r²SCAN+rVV10", "program": "dft", "energy_above_hull_meV_per_atom": 112, "band_gap_eV": 0.66, "band_gap_with_spin_orbit_eV": 0.62, "magnetic_order": "none"}, "notes_on_the_results": {"notes": ["With 2% less and more volume (steps of 0.02 in ln V), and the shape and atoms relaxed, the pressure changes by +0.72 and −0.68 GPa, which is a bulk modulus of 34.9 GPa.", "The r²SCAN+rVV10 gap changes by +45 meV when squeezed and by −45 meV when stretched, so dE/d ln V is −2.26 eV and dE/dP is 64.8 meV per GPa.", "The least direct gap changes by −32 meV when squeezed and by +26 meV when stretched, so its dE/d ln V is 1.43 eV and its dE/dP is −40.9 meV per GPa.", "The remaining notes are on the crystal's structure and ground state.", "At its size, the gap in r²SCAN+rVV10 is typically 20 to 40% too narrow, by our tests, and can be under half the real one."]}, "run_times": {"this_property": ["r²SCAN+rVV10 relaxation in a fixed cell, 3 runs (8 atoms, 256 k-points): from 9 s to 14 s (both of those: 3 steps) on 16 vCPUs (Intel Xeon), summing to 35 s.", "r²SCAN+rVV10 single point with band energies, 3 runs (8 atoms, bands at 26 k-points): from 21 s to 26 s (both of those: 5×5×5 k-mesh) on 4 vCPUs (Intel Xeon), summing to 73 s.", "Together these used 14 vCPU-minutes."]}}